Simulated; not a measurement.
{"formula": "WFe4Pt5", "space_group": "P4/mmm", "property": "Bader charges", "method": {"name": "r²SCAN, with Bader's analysis of the density", "program": "our DFT code", "known_error": "In our tests on over 100 crystals, our DFT code's and VASP's mean charges of an element differed by 0.01 e in the median, and by about 0.3 e at most, in perchlorates, where our DFT code's match a calculation with all the electrons."}, "notes": ["A Bader charge is not an oxidation state: in a salt it's usually smaller, and in an alloy it also counts how the atoms share the space.", "Our own script averages the atoms' charges, and gives any maximum of the density on a bond between two like atoms of a non-metal or metalloid to those atoms.", "Electrons between the atoms, as in an electride, count as an atom's unless the density has a maximum there.", "The values leave out spin–orbit coupling.", "The remaining notes are on the crystal's structure and ground state.", "r²SCAN puts the magnetic metals Cr, Fe and Co too low in energy beside many of their compounds, so one that has been made can seem unstable, most of all where that element is among its competing phases.", "r²SCAN can give a metal moments that are too large, or that the real one lacks, and can choose the wrong order."], "caution": "The crystal's structure or ground state is in some doubt; see the notes after the results.", "values": {"mean_charges_e": {"W": 0.93, "Fe": 0.76, "Pt": -0.79}, "mean_basin_volumes_Å3": {"W": 13.2, "Fe": 10.2, "Pt": 17.6}}, "structure": {"cell": {"a": 2.735, "c": 18.991}, "sites": [["W", "1a", 0, 0, 0], ["Fe", "2g", 0, 0, 0.2063], ["Fe", "2g", 0, 0, 0.402], ["Pt", "1d", 0.5, 0.5, 0.5], ["Pt", "2h", 0.5, 0.5, 0.1045], ["Pt", "2h", 0.5, 0.5, 0.304]], "relaxed_in": "r²SCAN", "starting_structure": "a calculated one from the Alexandria database"}, "ground_state": {"method": "r²SCAN", "program": "our DFT code", "energy_above_hull_meV_per_atom": 11, "magnetic_order": "antiferromagnetic", "kind_of_order_is_decided_in_this_method": false}, "notes_on_the_results": {"notes": ["The remaining notes are on the crystal's structure and ground state.", "The magnetic order is undecided, since the lowest states are too close to rank with confidence."]}, "run_times": {"this_property": ["Our DFT code, r²SCAN single point with Bader charges (20 atoms, 338 k-points, spin-polarised): 58 s on 16 vCPUs (AMD EPYC)."]}}